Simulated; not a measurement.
{"formula": "Cr3GeC", "space_group": "Cmcm", "property": "magnetocrystalline anisotropy and orbital moments", "method": {"name": "r²SCAN with spin–orbit coupling, in the projected form, by second variation, summed by tetrahedra, without the spins' canting", "program": "dft", "known_error": "On 20 ferromagnetic metals in our tests, given their measured structures and orders, it had the measured easy direction for 16 and the anisotropy constant within a factor of two for 10, but another order can reverse its sign. r²SCAN has no unique form for spins that can tilt. On 60 random magnets with small cells, in the DFT code but with smearing, older PAW data and coarser k-meshes, the spin–orbit part in its multicollinear form, which we trust less, differed from the projected form's by a median of 21%, and had the other sign for 6."}, "notes": ["The anisotropy is for 0 K, and includes the dipolar energy. We haven't tested the orbital moments against measurements.", "The remaining notes are on the crystal's structure and ground state.", "r²SCAN can give a metal moments that are too large, or that the real one lacks, and can choose the wrong order."], "structure": {"cell": {"a": 2.879, "b": 10.411, "c": 7.876}, "sites": [["Cr", "4c", 0, 0.0318, 0.25], ["Cr", "8f", 0, 0.3734, 0.0465], ["Ge", "4c", 0, 0.739, 0.25], ["C", "4a", 0, 0, 0]], "relaxed_in": "r²SCAN", "starting_structure": "a calculated one from the Materials Project"}, "values": {"anisotropy_constant_MJ_per_m3": 1.15, "anisotropy_energy_meV_per_magnetic_atom": 0.14, "easy_axis": "b", "direction_is_clear_of_the_k_point_error": true, "orbital_moments_μB": {"spins along b": {"Cr1": -0.012, "Cr2": -0.009}, "spins along c": {"Cr1": -0.013, "Cr2": 0.0}}}, "ground_state": {"method": "r²SCAN", "program": "dft", "energy_above_hull_meV_per_atom": 0, "magnetic_order": "antiferromagnetic"}, "notes_on_the_results": {"notes": ["In the calculated order, spins are opposed in all of the Cr1–Cr2 pairs at 2.71 Å and in none of the Cr2–Cr2 pairs at 2.74 Å. An element's sites are numbered as they come in the structure. The real crystal's pattern can be another.", "Spin–orbit coupling is added to the collinear state by second variation. In r²SCAN the spin moments within atomic spheres are Cr1 ±1.98, Cr2 ±1.70, Ge ±0.07, C ±0.12 μB.", "The easiest direction is b. Spins along c cost 0.141 meV per magnetic atom more, and along a, the hardest, 0.144. The barrier between the first two is K = 1.15 MJ/m³, to within about 0.01 from the k-points and how they are summed.", "In meV per magnetic atom, the energy along c less that along b is made of +0.132 from spin–orbit coupling in second variation with smearing, +0.003 from removing the smearing and +0.005 from the dipolar fields between the atoms (without a sample's shape). Half the change in each element's spin–orbit energy is Cr +0.119, Ge +0.012, C +0.001. That splits what two elements cause together equally between them, and would add up to the first part if second order were exact.", "Orbital moments are means over a site's atoms, projected on orthogonalised (Löwdin) atomic orbitals, in second variation, and positive where parallel to the atom's spin.", "The dipolar part is summed over the spin density of the run without spin–orbit coupling. It leaves out each atom's field on itself, taking an atom to be all the points that lie nearest to it. With touching spheres as the atoms, it would be +0.007 meV per magnetic atom, in place of +0.005.", "In its projected form, r²SCAN sees the spin density only along the direction that is being tested, so a tilt of the spins away from that direction has no exchange field. Symmetry lets the spins cant when they lie along some of these directions. The projected form leaves out the energy of that canting, which can exceed the whole anisotropy, and reverse its sign.", "The finest k-mesh has 1,872 points. The directions' energies are summed on it by tetrahedra, which have no smearing but converge more slowly with the k-mesh. The density, the spin and orbital moments and the elements' shares have a Gaussian smearing of 0.1 eV. The PAW data and the cutoff, of 528 eV, are the defaults of the DFT code."]}, "run_times": {"this_property": ["r²SCAN single point (20 atoms, 234 k-points, spin-polarised): 43 s on 8 vCPUs (Intel Xeon).", "NumPy and SciPy, dipolar sum over the spin density: 8 s on 8 vCPUs (Intel Xeon).", "r²SCAN single point with force-theorem magnetic anisotropy, continued from the converged state (20 atoms, 234 k-points, 1,872-point k-mesh for the non-self-consistent bands, spin-polarised): 11 min on 8 vCPUs (Intel Xeon).", "Together these used 95 vCPU-minutes."]}}